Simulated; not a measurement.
{"what": "the N 1s, Hf 4f, Ti 2p and O 1s XPS lines at a defect", "defect": "N in place of O", "place": "2.0 Å from the electrode's outer plane at interface 1", "stack": "amorphous HfO₂ and amorphous SiO₂ between TiN(001) electrodes with 1.7 more O per nm²", "series": ["XPS lines: N in place of O, in a stack of amorphous HfO₂ and amorphous SiO₂ between TiN(001) electrodes with 1.7 more O per nm², by its depth", "XPS lines: Impurities in place of O at interface 1, in a stack of amorphous HfO₂ and amorphous SiO₂ between TiN(001) electrodes with 1.7 more O per nm², by the element"], "model": "The clean cell has 311 atoms and an area of 116 Å², with sides of 10.8 and 10.8 Å. It repeats the electrode and the oxide with no vacuum, so it's a shorted capacitor with two interfaces, whose outer planes of metal are 23.0 Å apart. The amorphous HfO₂ lies at interface 1 and reaches 12.2 Å from it, and the amorphous SiO₂ at interface 2. The electrode is 5 atomic planes of rock-salt TiN(001). It has r²SCAN's lattice. The oxide has 2 O atoms beyond its formula for each interface. So thin a glass lies partly in layers along the electrodes. The clean stack has fields of its own, which a charged defect feels: its bands fall towards the boundary between the oxides from both sides, by about 1.2 eV through the SiO₂. The learned potential PET-MAD melted the oxide and cooled it over 19 ps to its bulk's density, with springs that kept the electrode whole, the silica fully bonded and the layers from mixing. r²SCAN took the lowest of 3 such stacks, tried 56 local disturbances on it (none of the last round lowered it by over 0.06 eV), and relaxed its atoms and period. It is one model, and a real interface has many structures. A barrier comes from a straight line through the oxide's inner potentials, extended towards the metal, though in a glass they can bend. ", "method": "XPS binding energies by ΔSCF in VASP 6.6.1, with plane waves to 420 eV and PAW potentials, in the meta-GGA r²SCAN, the meta-GGA LAK and the GGA PBEsol, each self-consistent. A binding energy is the total energy with one core electron taken from one atom, less the ground state's, with the atoms held. The valence electrons relax about the hole. The hole is spherical and has no spin, and the other core electrons are frozen, so there are no multiplets, spin–orbit splittings, satellites or widths. The structures were relaxed beforehand in our DFT code's r²SCAN. The runs have the one k-point (¼, ¼, 0), 0.2 eV of Gaussian smearing and no spin. The electron goes to the Fermi level, so the cell stays neutral. The hole's periodic images are removed by this study's own model of a Gaussian charge between grounded plates, with the oxide's calculated optical permittivity. The metal's electrons screen the hole, partly on its own atom, whose gain is counted in the bands within about 1 eV of the Fermi level. Holes are made only in the metal and within about 5.5 Å of it, since in so small a cell a further one and its images can pull the oxide's conduction band down to the Fermi level. The defect has the lowest form that a search found near its site, from starts that were built by rule or proposed by learned potentials. It's named as it was built, and its bonds show what it became. Only a few of the added and near atoms have a hole. Most near ones were picked for a bond to an added atom or for the largest change of their potential in our DFT code, so they aren't typical. The Fermi level sets its charge. Its own images are removed by that model too, with the static permittivity and a charge that is fitted to the far atoms' levels. The PAW files are Hf_sv_GW, N, O, Si_GW and Ti_sv. Where mixing didn't settle, a run went on by direct minimisation, and any error from FEXCP is that first try's.", "known_errors": "Against measurements, this study's HSE06 values (r²SCAN's at metals) were off on average by 0.32 eV (28.4%) in 55 shifts of atoms at interfaces or defects (with the right sign in 50 of the 51 of 0.3 eV or more), 0.33 eV (12.1%) in 16 shifts between layers (with the right sign in 16 of the 16 of 0.3 eV or more) and 0.42 eV (42% of a typical shift of 1 eV) in 38 lines counted from another element's or from a metal's Fermi level. Our marks are 25% with nine right signs in ten for each of the first two groups, and 0.5 eV for the third. By those, the first misses. Without GeO₂'s values, whose miss led us to change Ge's PAW file, the first group was 0.29 eV (26.6%) off, and the first misses. 49 more measured values have no calculated one. A measured peak's assignment to a bonding is itself often inferred, and some were measured on another shell, as Ga's and Ge's 3d. Of the shifts in the first two groups, O's 12 were 0.50 eV (32.1%) off. As a test of the frozen core, HSE06's shifts between gas molecules were set against all-electron ΔSCF in PySCF: N 1s was, on average over 5 shifts, 0.07 eV (2%) off; Hf 4f was, on average over 3 shifts, 0.29 eV (21%) too large; Ti 2p was, in one shift, 0.29 eV (7%) too large; O 1s was, on average over 15 shifts, 0.02 eV (1%) off. The oxide's binding energies include this model's interface dipole, and are probably too high: against 18 measurements, such stacks' barriers for electrons in our DFT code's HSE06 were 0.8 eV off on average (25%) with oxidised interfaces and 1.3 eV (42%) with stoichiometric ones, mostly too low. In r²SCAN, in two stacks on Ru, a 4 × 4 mesh of k-points lowered the metal's line by 0.12 to 0.13 eV, which can be most of a metal atom's shift, and six of the oxide's by up to 0.06 eV (6% of a shift of 1 eV). In four stacks, twice the area moved eight of the oxide's lines by −0.07 to +0.12 eV. It raised most those whose hole draws part of an electron into the oxide, as happens where the barrier is low. ", "notes": ["The clean stack has fields of its own, which a charged defect feels: its bands fall towards the boundary between the oxides from both sides, by about 1.2 eV through the SiO₂. ", "No value is given where the hole and its periodic images pull an empty level of the oxide down to the Fermi level, and so draw electrons from the metal, which sudden photoemission need not do. That is so in r²SCAN, LAK and PBEsol for Hf132 in the clean stack, Hf195 in the clean stack, Hf230 in the clean stack and Hf132 with the defect."], "conventions": "A shift is positive where the binding energy is higher, and counts from a layer's mean line in the clean stack: N 1s and Ti 2p from that of the electrode and Hf 4f and O 1s from that of the amorphous HfO₂. A mean line is that of the layer's regular inner atoms, with their mean initial state and the mean screening of up to three of them. In the oxide they are those 3 to 5.5 Å from the metal, which screens them more than it would a thick film, and so unevenly that this zero is uncertain by a few tenths of an eV. A shift's initial-state part is that of the core's Kohn–Sham level in the ground state, and its final-state part is the rest, which comes from how the hole is screened. Each binding energy is calculated as a difference from the same line in a gas, and put on an absolute scale by the measured N 1s at 405.56 eV in NH₃ (as given in Huang, J. Chem. Theory Comput., 20, 7990, 2024), Ti 2p₃/₂ at 465.4 eV in TiCl₄ (as given in Kahk, Faraday Discuss., 236, 364, 2022) and O 1s at 539.9 eV in H₂O (as given in Huang, J. Chem. Theory Comput., 20, 7990, 2024). A shift uses no measured value. Bader charges are our DFT code's, in r²SCAN, without the hole. Atoms keep their numbers in the clean stack. A depth counts from the plane that divides two layers, which an interface's own atoms can lie on either side of. Added atoms follow the last. A change is an atom's binding energy with the defect, less its own in the clean stack. Places in Å count from the defect's centre, with z across the layers.", "mean_lines_of_the_clean_stack": [{"line": "Ti 2p", "layer": "electrode", "inner_atoms": 13, "of_which_a_hole_counts_in_the_mean": 1, "shift_eV": "the zero", "Ti 2p₃/₂ binding energy from the Fermi level, eV": {"r²SCAN": 455.13, "LAK": 455.0, "PBEsol": 455.57}, "standard_deviation_of_their_initial_state_shifts_in_PBEsol_eV": 0.04}, {"line": "N 1s", "layer": "electrode", "inner_atoms": 13, "of_which_a_hole_counts_in_the_mean": 1, "shift_eV": "the zero", "N 1s binding energy from the Fermi level, eV": {"r²SCAN": 397.18, "LAK": 397.12, "PBEsol": 397.4}, "standard_deviation_of_their_initial_state_shifts_in_PBEsol_eV": 0.04}, {"line": "Hf 4f", "layer": "amorphous HfO₂", "inner_atoms": 5, "of_which_a_hole_counts_in_the_mean": 0, "shift_eV": "the zero", "standard_deviation_of_their_initial_state_shifts_in_PBEsol_eV": 0.24}, {"line": "O 1s", "layer": "amorphous HfO₂", "inner_atoms": 14, "of_which_a_hole_counts_in_the_mean": 3, "shift_eV": "the zero", "O 1s binding energy from the Fermi level, eV": {"r²SCAN": 531.36, "LAK": 531.4, "PBEsol": 531.33}, "standard_deviation_of_their_initial_state_shifts_in_PBEsol_eV": 0.29, "part of the line that is screening by the other layers, in the continuum model, eV": -0.28}, {"line": "O 1s", "layer": "amorphous SiO₂", "inner_atoms": 12, "of_which_a_hole_counts_in_the_mean": 3, "shift_eV": {"r²SCAN": 1.3, "LAK": 1.36, "PBEsol": 1.25}, "O 1s binding energy from the Fermi level, eV": {"r²SCAN": 532.67, "LAK": 532.76, "PBEsol": 532.59}, "standard_deviation_of_their_initial_state_shifts_in_PBEsol_eV": 0.3, "part of the line that is screening by the other layers, in the continuum model, eV": -0.7}], "the_same_atoms_in_the_clean_stack": [{"atom": "Hf132", "place": "3.6 Å into the amorphous HfO₂ from the electrode's outer plane at interface 1", "bonds_angstrom": {"O181": 1.949, "O158": 2.057, "O160": 2.108, "O183": 2.156, "O180": 2.186, "O232": 2.338}, "bader_charge": 2.69}, {"atom": "Ti110", "place": "in the electrode's outer plane at interface 1", "bonds_angstrom": {"N105": 2.072, "O181": 2.083, "N80": 2.086, "N107": 2.104, "N120": 2.125, "N108": 2.156}, "bader_charge": 1.95, "Ti 2p shift, eV": {"r²SCAN": 0.35, "LAK": 0.38, "PBEsol": 0.28}, "parts_of_PBEsol's_shift_eV": {"initial_state": 0.32, "final_state": -0.04}, "Ti 2p₃/₂ binding energy from the Fermi level, eV": {"r²SCAN": 455.48, "LAK": 455.38, "PBEsol": 455.85}}, {"atom": "O180", "place": "4.3 Å into the amorphous HfO₂ from the electrode's outer plane at interface 1", "bonds_angstrom": {"Hf149": 2.07, "Hf195": 2.102, "Hf132": 2.186}, "bond_angles_degrees": [106, 115, 139], "bader_charge": -1.34, "O 1s shift, eV": {"r²SCAN": 0.06, "LAK": 0.08, "PBEsol": 0.06}, "parts_of_PBEsol's_shift_eV": {"initial_state": 0.06, "final_state": 0.0}, "O 1s binding energy from the Fermi level, eV": {"r²SCAN": 531.43, "LAK": 531.49, "PBEsol": 531.39}, "its_gain_of_electrons_with_the_hole_in_r²SCAN": 0.0}], "with_the_defect": [{"place": "2.0 Å into the amorphous HfO₂ from the electrode's outer plane at interface 1", "new_bonds_angstrom": {"Ti110–N312": 1.89, "Hf132–N312": 1.96, "Hf174–N312": 2.07}, "broken_bonds_angstrom": {"Hf133–O141": 2.84}, "atoms_with_a_hole": [{"atom": "N312", "which": "added", "place": "2.0 Å into the amorphous HfO₂ from the electrode's outer plane at interface 1", "bonds_angstrom": {"Ti110": 1.886, "Hf132": 1.956, "Hf174": 2.069}, "bond_angles_degrees": [101, 122, 137], "bader_charge": -1.58, "N 1s shift, eV": {"r²SCAN": -1.44, "LAK": -1.44, "PBEsol": -1.45}, "parts_of_PBEsol's_shift_eV": {"initial_state": -1.8, "final_state": 0.35}, "N 1s binding energy from the Fermi level, eV": {"r²SCAN": 395.74, "LAK": 395.68, "PBEsol": 395.94}, "its_gain_of_electrons_with_the_hole_in_r²SCAN": -0.01}, {"atom": "Hf132", "which": "bonded to the added N", "place": "3.6 Å into the amorphous HfO₂ from the electrode's outer plane at interface 1", "bonds_angstrom": {"N312": 1.956, "O158": 2.087, "O160": 2.119, "O183": 2.188, "O180": 2.247, "O232": 2.357}, "bader_charge": 2.61}, {"atom": "Ti110", "which": "bonded to the added N", "place": "in the electrode's outer plane at interface 1", "bonds_angstrom": {"N312": 1.886, "N105": 2.078, "N107": 2.117, "N120": 2.141, "N108": 2.164, "N80": 2.276}, "bader_charge": 1.99, "Ti 2p shift, eV": {"r²SCAN": 0.6, "LAK": 0.65, "PBEsol": 0.46}, "parts_of_PBEsol's_shift_eV": {"initial_state": 0.19, "final_state": 0.27}, "Ti 2p₃/₂ binding energy from the Fermi level, eV": {"r²SCAN": 455.73, "LAK": 455.65, "PBEsol": 456.04}, "change_eV": {"r²SCAN": 0.25, "LAK": 0.27, "PBEsol": 0.18}, "parts_of_PBEsol's_change_eV": {"initial_state": -0.13, "final_state": 0.31}}, {"atom": "O180", "which": "2.8 Å from the defect's centre", "place": "4.3 Å into the amorphous HfO₂ from the electrode's outer plane at interface 1", "bonds_angstrom": {"Hf149": 2.047, "Hf195": 2.084, "Hf132": 2.247}, "bond_angles_degrees": [106, 116, 137], "bader_charge": -1.33, "O 1s shift, eV": {"r²SCAN": -0.12, "LAK": -0.1, "PBEsol": -0.09}, "parts_of_PBEsol's_shift_eV": {"initial_state": -0.06, "final_state": -0.03}, "O 1s binding energy from the Fermi level, eV": {"r²SCAN": 531.24, "LAK": 531.3, "PBEsol": 531.24}, "its_gain_of_electrons_with_the_hole_in_r²SCAN": 0.0, "change_eV": {"r²SCAN": -0.18, "LAK": -0.18, "PBEsol": -0.15}, "parts_of_PBEsol's_change_eV": {"initial_state": -0.12, "final_state": -0.03}}], "near_atoms_angstrom": {"N312": [0.0, 0.0, 0.0], "Ti110": [0.12, 0.17, -1.87], "Hf132": [1.24, -0.08, 1.51], "Hf174": [-2.03, -0.34, 0.24], "O309": [-2.14, 1.8, 0.07], "N108": [-2.0, -0.23, -1.98], "O180": [0.15, 1.75, 2.22], "N107": [0.47, -1.9, -2.12], "O214": [-1.68, -2.38, -0.03], "O232": [2.6, -1.34, 0.05], "N105": [2.14, 0.61, -2.1], "N120": [-0.33, 2.25, -2.11], "O162": [-2.09, -0.44, 2.35], "O160": [1.3, -2.1, 2.13], "O219": [1.78, 2.78, -0.05], "Ti118": [-1.62, -2.35, -2.06], "Ti109": [2.5, -1.44, -2.08]}, "PBEsol's initial-state changes of the near atoms' lines, with no hole, eV": {"Ti110 2p": -0.13, "Hf132 4f": -0.38, "Hf174 4f": -0.23, "O309 1s": -0.06, "N108 1s": -0.11, "O180 1s": -0.12, "N107 1s": -0.07, "O214 1s": -0.07, "O232 1s": -0.11, "N105 1s": -0.1, "N120 1s": -0.08, "O162 1s": -0.05, "O160 1s": -0.09, "O219 1s": -0.04, "Ti118 2p": 0.01, "Ti109 2p": -0.04}}], "agreement_of_the_functionals_on_the_changes": {"margin": 0.1, "all methods": {"on_each_atom's_sign": {"agree": 2, "disagree": 0}, "on_each_pair's_order": {"agree": 1, "disagree": 0}}, "LAK against r²SCAN": {"on_each_atom's_sign": {"agree": 2, "disagree": 0}, "on_each_pair's_order": {"agree": 1, "disagree": 0}, "mean_difference": 0.01, "mean_absolute_difference_as_percent_of_the_mean_size": 4.7, "mean_absolute_difference_in_changes_between_atoms_as_percent_of_their_mean_size": 4.7}, "PBEsol against r²SCAN": {"on_each_atom's_sign": {"agree": 2, "disagree": 0}, "on_each_pair's_order": {"agree": 1, "disagree": 0}, "mean_difference": -0.02, "mean_absolute_difference_as_percent_of_the_mean_size": 23.3, "mean_absolute_difference_in_changes_between_atoms_as_percent_of_their_mean_size": 23.3}}, "median minutes for one hole on 32 CPUs, with each functional starting from the last one's orbitals": {"PBEsol": 24.8, "r²SCAN": 14.2, "LAK": 13.2}, "run_times": ["single points of the ground state in VASP, in PBEsol, then r²SCAN, then LAK, 2 runs (311 atoms): 2,135 to 5,731 s each on 32 vCPUs (AMD EPYC).", "single points with a core hole in VASP, in PBEsol, then r²SCAN, then LAK, 16 runs (311 atoms): 1,984 to 17,104 s each on 32 vCPUs (AMD EPYC, Intel Xeon)."]}